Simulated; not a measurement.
{"formula": "BaCaMgP2", "space_group": "Cmc2_1", "property": "piezoelectric response", "method": {"name": "r²SCAN+rVV10, from the Berry phases and stresses of strained cells, the Born charges and the vibrations at Γ, at 0 K, with the response to a field in r²SCAN", "program": "dft", "known_error": "In our tests of r²SCAN on three crystals like wurtzite, d₃₃ was 2 to 20% from the measured one, and a soft crystal's coefficients, or those whose electrons' and atoms' parts largely cancel, can be much further off."}, "notes": ["The coefficients are the independent ones of one domain, in Voigt's notation, with x along a and y in the plane of a and b. e is for a held strain, and d for a free crystal. Both change sign in the inverted crystal."], "caution": "The crystal's structure or ground state is in some doubt; see the notes after the results.", "structure": {"cell": {"a": 4.34, "b": 17.305, "c": 6.976}, "sites": [["Ba", "4a", 0, 0.1988, 0], ["Ca", "4a", 0, 0.0271, 0.2953], ["Mg", "4a", 0, 0.4078, 0.131], ["P", "4a", 0, 0.1617, 0.5381], ["P", "4a", 0, 0.4469, 0.5028]], "relaxed_in": "r²SCAN+rVV10", "starting_structure": "a calculated one from the Open Quantum Materials Database"}, "values": {"largest_longitudinal_e_C_per_m2": 0.69, "largest_longitudinal_d_pC_per_N": 15.1, "largest_shear_d_pC_per_N": 22.1, "size_of_hydrostatic_d_pC_per_N": 5.5, "largest_longitudinal_g_mV_m_per_N": 88.3, "largest_thickness_coupling_k2_percent": 4.5, "largest_shear_thickness_coupling_k2_percent": 7.5, "largest_clamped_film_e31f_C_per_m2": 0.87, "largest_harvesting_figure_GPa": 4.7, "e_C_per_m2": {"e15": 0.07, "e24": 0.24, "e31": -0.11, "e32": 0.55, "e33": -0.69}, "d_pC_per_N": {"d15": 2.0, "d24": 8.5, "d31": -1.7, "d32": 11.2, "d33": -15.1}, "elastic_constants_GPa": {"C11": 108, "C12": 40.3, "C13": 25.0, "C22": 95.3, "C23": 29.8, "C33": 65.1, "C44": 28.1, "C55": 36.5, "C66": 45.6}}, "ground_state": {"method": "r²SCAN+rVV10", "program": "dft", "energy_above_hull_meV_per_atom": 0, "magnetic_order": "none"}, "notes_on_the_results": {"notes": ["The longitudinal e is largest in size along c, at −0.69 C/m². Of that, −0.01 comes from the electrons with the atoms held, and −0.68 from the atoms' shifts, to which the vibration at 74 cm⁻¹ (59% Ba, 18% P, 12% Ca and 11% Mg, by kinetic energy) gives −0.65.", "A plate's most nearly longitudinal thickness vibration has a coupling k² of up to 4.5%, with the plate's normal along c. Along it, the static permittivity with the cell held is 17.4, and the stiffness against stretching is 65 GPa. A shear thickness vibration's k² is up to 7.5%, with the normal along (x, y, z) = (0.00, 0.51, 0.86). Its motion is along (x, y, z) = (0.00, 0.78, −0.63), with an e of 0.55 C/m² in size and a stiffness at zero field of 24.7 GPa. The static permittivity along that normal is 17.2.", "In a film that its substrate holds in the plane, the transverse coefficient e₃₁,f, which is the charge on its faces for a stretch in the plane, is up to 0.87 C/m² in size, with the film's normal along c. With that normal, e₃₁,f is +0.87 C/m² for a stretch along (x, y, z) = (0.00, 1.00, 0.00), against +0.16 for one across that. Of the +0.87, −0.02 comes from the electrons with the atoms held, and +0.89 from the atoms' shifts, to which the vibration at 74 cm⁻¹ (59% Ba, 18% P, 12% Ca and 11% Mg, by kinetic energy) gives +0.60. The harvesting figure e₃₁,f²/ε is up to 4.7 GPa, with the normal along c, where the film's relative permittivity is 18.2.", "In size, the largest longitudinal d is 15.1 pC/N, along c. The largest voltage coefficient g of a plate with electrodes on its faces, which is d over the free crystal's permittivity, both along its normal, is 88.3 mV m/N, along c. The largest shear coefficient of any cut is 22.1 pC/N in size, with the field along (x, y, z) = (0.00, 0.54, 0.84), and the shear in a plane that contains the field. The hydrostatic coefficient, which is the polarisation that an equal pressure on all sides gives, is 5.5 pC/N in size. For a field along the polar axis, in whichever sense gives the larger result, the least of the three principal strain coefficients is −11.2 pC/N.", "The remaining notes are on the crystal's structure and ground state.", "At its size, the gap in r²SCAN+rVV10 is typically 20 to 40% too narrow, by our tests, and can be under half the real one."]}, "run_times": {"this_property": ["r²SCAN+rVV10 finite-difference Γ-point phonons with their ground state (10 atoms, 120 k-points): 88 s on 16 vCPUs (Intel Xeon).", "r²SCAN DFPT permittivity and Born charges with their ground state (10 atoms, 120 k-points, further k-points of its own for the field's response): 31 s on 16 vCPUs (AMD EPYC).", "r²SCAN+rVV10 single point with Berry-phase polarisation, 7 runs (10 atoms, 320 k-points): 16 to 32 s each on 16 vCPUs (Intel Xeon), summing to 2.6 min.", "Together these used 74 vCPU-minutes."]}}